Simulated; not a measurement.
{"formula": "BaBAsO5", "space_group": "P3_121", "property": "Seebeck coefficient against doping and temperature", "of": {"carriers": "electrons"}, "method": {"name": "Boltzmann equation at a constant relaxation time, on HSE06's bands with spin–orbit coupling, as our own script fitted them to its levels and r²SCAN's", "program": "The DFT code and BoltzTraP2 26.3.1"}, "notes": ["BoltzTraP2 interpolated the bands from 80 k-points that symmetry leaves distinct, and misses further points near the edges by about 1 meV.", "Each mass is that of one parabolic band with as many electrons and the same conductivity or Seebeck coefficient.", "The values without an axis are for grains of all orientations side by side.", "While one sign of carrier conducts, the coefficient depends on how the relaxation time changes with energy, and not on its length. The second set of values has scattering in proportion to the density of states, which in doped crystals missed measurements by more, nearly always falling short, and sometimes had the wrong sign.", "The highest power factor is sought among the dopings of 10¹⁷ to 10²¹ per cm³ that give the coefficient the carriers' own sign, and leave the Fermi level within 0.5 eV of the gap.", "Doping only moves the Fermi level in the static crystal's bands, which is crude at 10²¹ per cm³. Phonon drag and polarons are left out, and whether the crystal can be so doped or so heated isn't calculated.", "The remaining notes are on the crystal's structure and ground state.", "The gap in r²SCAN is typically 20 to 30% too narrow, by our tests."], "caution": "Some of these results are doubtful; see the notes after them.", "structure": {"cell": {"a": 7.32, "c": 7.122}, "sites": [["Ba", "3a", 0.3905, 0, "1/3"], ["B", "3a", 0.9037, 0, "1/3"], ["As", "3b", 0.3951, 0, "5/6"], ["O", "3b", 0.9715, 0, "5/6"], ["O", "6c", 0.1438, 0.3225, 0.023], ["O", "6c", 0.1508, 0.5845, 0.3151]], "relaxed_in": "r²SCAN", "starting_structure": "a measured one from the Crystallography Open Database"}, "values": {"net_doping_per_cm3": [1e+18, 1e+19, 1e+20, 1e+21], "seebeck_coefficient_microvolt_per_K": {"300 K": [-408, -217, -71, null], "600 K": [-499, -303, -128, null], "900 K": [-553, -356, -172, null]}, "seebeck_coefficient_with_scattering_by_density_of_states_microvolt_per_K": {"300 K": [-357, -173, -44, null], "600 K": [-448, -254, -87, null], "900 K": [-499, -303, -123, null]}, "seebeck_coefficient_by_axis_microvolt_per_K": {"a": {"300 K": [-408, -217, -71, null], "600 K": [-499, -303, -128, null], "900 K": [-553, -356, -172, null]}, "c": {"300 K": [-408, -218, -71, null], "600 K": [-499, -303, -127, null], "900 K": [-552, -356, -171, null]}}, "conductivity_over_relaxation_time_1e18_per_ohm_m_s": {"300 K": [0.054, 0.53, 5.0, null], "600 K": [0.051, 0.51, 4.9, null], "900 K": [0.049, 0.49, 4.7, null]}, "conductivity_over_relaxation_time_by_axis_1e18_per_ohm_m_s": {"a": {"300 K": [0.057, 0.57, 5.4, null], "600 K": [0.055, 0.55, 5.2, null], "900 K": [0.053, 0.52, 5.0, null]}, "c": {"300 K": [0.046, 0.45, 4.3, null], "600 K": [0.044, 0.44, 4.2, null], "900 K": [0.042, 0.42, 4.0, null]}}, "fermi_level_above_the_conduction_band_bottom_eV": {"300 K": [-0.06, 0.01, 0.14, null], "600 K": [-0.17, -0.04, 0.13, null], "900 K": [-0.31, -0.12, 0.1, null]}, "conductivity_mass_in_electron_masses": {"300 K": [0.53, 0.53, 0.56, null], "600 K": [0.55, 0.55, 0.58, null], "900 K": [0.57, 0.58, 0.6, null]}, "seebeck_mass_in_electron_masses": {"300 K": [0.51, 0.52, 0.52, null], "600 K": [0.52, 0.52, 0.53, null], "900 K": [0.53, 0.53, 0.54, null]}, "highest_power_factor_over_relaxation_time_1e10_W_per_m_K2_s": {"300 K": 3.0, "600 K": 8.0, "900 K": 14}, "doping_at_that_power_factor_per_cm3": {"300 K": 3e+19, "600 K": 9e+19, "900 K": 2e+20}, "seebeck_coefficient_at_that_power_factor_microvolt_per_K": {"300 K": -131, "600 K": -136, "900 K": -138}, "gap_of_these_bands_eV": 5.82}, "ground_state": {"method": "r²SCAN", "program": "dft", "energy_above_hull_meV_per_atom": 0, "magnetic_order": "none"}, "notes_on_the_results": {"notes": ["The bands are r²SCAN's, corrected by a fit to HSE06's own levels at 34 k-points. Near the edges the fit misses a point that is left out of it by about 1 meV, on average.", "The bands have a gap of 5.82 eV, against a gap of 4.58 eV in r²SCAN with spin–orbit coupling.", "Within 0.3 eV of their bottom, the conduction bands have minima at Γ (one valley).", "A null Seebeck coefficient at one doping is where the Fermi level would lie over 0.5 eV beyond the gap, which wasn't calculated.", "The remaining notes are on the crystal's structure and ground state.", "The crystal's relaxation began in space group P3_1 with 24 atoms in the primitive cell, and ended within 0.03 Å of the higher symmetry of space group P3_121."], "on_the_method": {"known_error": "In our only tests with gaps over 1 eV in r²SCAN, on three oxides and TiCoSb, whose gaps reach 2.2 eV, it fell short of all 14 measured coefficients, typically by a third."}}, "run_times": {"this_property": ["r²SCAN+SOC single point with band energies, 3 runs (24 atoms, 4×4×4 k-mesh): from 43 s (bands at 4 k-points) to 2.3 min (bands at 84 k-points) on 16 vCPUs (AMD EPYC), summing to 4.4 min.", "Gaussian-process model of a hybrid's correction to the bands, 3 runs: 1 s each on 4 vCPUs (AMD EPYC), summing to 3 s.", "HSE06+SOC single point with band energies, 3 runs (24 atoms, 12 k-points, light settings): from 2.3 min to 4.0 min (both of those: bands at 9 k-points) on 32 vCPUs (AMD EPYC), summing to 10 min.", "BoltzTraP2, band interpolation and Boltzmann transport (24 atoms, 22 bands, 80 irreducible k-points): 4 s on 4 vCPUs (AMD EPYC).", "BoltzTraP2, band interpolation and search for valleys (24 atoms, 22 bands, 80 irreducible k-points): 2 s on 4 vCPUs (AMD EPYC).", "Together these used 6.5 vCPU-hours."]}}